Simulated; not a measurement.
{"formula": "Mg3Pd4In4", "space_group": "Immm", "property": "plasma frequency and Fermi velocity", "method": {"name": "r²SCAN", "program": "The DFT code and BoltzTraP2 26.3.1", "known_error": "In our tests on 28 metals, its plasma frequencies missed the measured ones by 13% in the median and were mostly too high, most of all in the magnets Fe and FeSn, at 1.7 and 2.6 times the measured."}, "notes": ["BoltzTraP2 interpolated the bands from 1178 irreducible k-points. The sums over the Fermi surface are at 300 K, without spin–orbit coupling. The plasma frequency is Drude's, unscreened. All electrons are taken to have one mean free path λ, which isn't calculated. Correlations that make electrons heavier are left out."], "values": {"plasma_frequency_eV": 5.47, "rms_fermi_velocity_1e5_m_per_s": 7.79, "resistivity_times_mean_free_path_1e-16_ohm_m2": 14.1, "lowest_plasma_frequency_eV": 4.57, "highest_plasma_frequency_eV": 6.11, "resistivity_times_mean_free_path_along_best_axis_1e-16_ohm_m2": 12.0, "resistivity_times_mean_free_path_along_worst_axis_1e-16_ohm_m2": 18.4}, "structure": {"cell": {"a": 3.182, "b": 8.035, "c": 16.28}, "sites": [["Mg", "2a", 0, 0, 0], ["Mg", "4j", 0.5, 0, 0.4065], ["Pd", "4h", 0, 0.2107, 0.5], ["Pd", "4i", 0, 0, 0.262], ["In", "8l", 0, 0.3072, 0.3403]], "relaxed_in": "r²SCAN", "starting_structure": "a calculated one from the Alexandria database"}, "ground_state": {"method": "r²SCAN", "program": "dft", "energy_above_hull_meV_per_atom": 69, "magnetic_order": "none"}, "notes_on_the_results": {"notes": ["The plasma frequency is 6.11 eV along c, 5.62 along a and 4.57 along b, with a root mean square of 5.47. On their own k-mesh, these sums have 0.36 states per eV and atom at the Fermi level.", "The resistivity times λ is 12.0 × 10⁻¹⁶ Ω m² along a, 13.3 along c and 18.4 along b, with a harmonic mean of 14.1."]}, "run_times": {"this_property": ["r²SCAN single point with band energies, 7 runs (11 atoms, 225 k-points): from 10 s (bands at 66 k-points) to 33 s (bands at 1,178 k-points) on 16 vCPUs, summing to 2.5 min.", "BoltzTraP2, band interpolation and Boltzmann transport, 4 runs (11 atoms, 6 bands): from 12 s (181 irreducible k-points) to 18 s (1,178 irreducible k-points) on 4 vCPUs (Intel Xeon), summing to 59 s.", "Together these used 44 vCPU-minutes."]}}